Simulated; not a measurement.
{"formula": "Pd2O3", "space_group": "C2/m", "property": "magnetic moments under pressure", "method": {"name": "r²SCAN, from cells of slightly less and more volume with the shape and atoms relaxed, at 0 K", "program": "dft", "known_error": "In our tests of r²SCAN on three strongly magnetic metals, the net moment's fall with pressure was within 12% of the measured one in two of them, but three times too small in YFe₂, and in 29 crystals whose d ln m/d ln V was 1 or more, another meta-GGA found no magnetic order in half, and typically differed by a factor of two in the rest."}, "notes": ["The remaining notes are on the crystal's structure and ground state.", "Without a U, r²SCAN can turn an insulating oxide or halide with moments into a metal.", "r²SCAN can give a metal moments that are too large, or that the real one lacks, and can choose the wrong order."], "values": {"log_moment_slope_with_log_volume": 1.67, "hydrostatic_bulk_modulus_GPa": 178}, "structure": {"cell": {"a": 11.932, "b": 3.075, "c": 6.32, "beta": 102.12}, "sites": [["Pd", "2a", 0, 0, 0], ["Pd", "2d", 0, 0.5, 0.5], ["Pd", "4i", 0.2486, 0, 0.7432], ["O", "4i", 0.1727, 0, 0.0763], ["O", "4i", 0.3298, 0, 0.4463], ["O", "4i", 0.4761, 0, 0.1852]], "relaxed_in": "r²SCAN", "starting_structure": "a calculated one from the Open Quantum Materials Database"}, "ground_state": {"method": "r²SCAN", "program": "dft", "energy_above_hull_meV_per_atom": 6, "magnetic_order": "antiferromagnetic"}, "notes_on_the_results": {"notes": ["With 2% less and more volume (steps of 0.02 in ln V), and the shape and atoms relaxed, in the same magnetic order, the pressure changes by +3.76 and −3.35 GPa, which is a bulk modulus of 178 GPa. Each 1% of volume changes a by 0.47%, b by 0.27% and c by 0.32%, and the angles too.", "The integral of the spin density's size, which is 0.14 μB per atom, changes by −3.38% when squeezed and by +3.31% when stretched, so d ln m/d ln V is 1.67.", "The remaining notes are on the crystal's structure and ground state.", "The crystal lies 6 meV per atom above another structure of this formula, one from OQMD in space group Cmmm."]}, "run_times": {"this_property": ["r²SCAN relaxation in a fixed cell, 7 runs (20 atoms, 384 k-points, spin-polarised): from 58 s to 2.4 min (both of those: 4 steps) on 16 vCPUs, summing to 12 min."]}}